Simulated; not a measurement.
{"formula": "Ca2ScPd4Ga3", "space_group": "P-4m2", "property": "electric field gradients and quadrupole couplings", "method": {"name": "r²SCAN", "program": "our DFT code", "known_error": "In our tests on 74 crystals, 83 quadrupole couplings of various elements lay typically 10% from the measured ones, and within 25% four times in five, though small ones can be far off."}, "notes": ["The gradients are for atoms at rest. Vzz is the tensor's principal value of largest size. A coupling is the size of eQVzz/h, for the isotope's tabulated quadrupole moment Q (Stone, IAEA, INDC(NDS)-0833, 2021). A site's number counts its element's sites in the structure's order."], "caution": "Some of these results are doubtful; see the notes after them.", "values": {"sites": {"Ca": {"Vzz_1e21_V_per_m2": 0.98, "asymmetry": 0.49, "isotope": "43Ca", "quadrupole_coupling_size_MHz": 0.964, "highest_NQR_line_MHz": 0.201}, "Sc": {"Vzz_1e21_V_per_m2": 2.05, "asymmetry": 0.0, "isotope": "45Sc", "quadrupole_coupling_size_MHz": 10.9, "highest_NQR_line_MHz": 2.33}, "Pd1": {"Vzz_1e21_V_per_m2": 4.11, "asymmetry": 0.0, "isotope": "105Pd", "quadrupole_coupling_size_MHz": 65.5, "highest_NQR_line_MHz": 19.7}, "Pd2": {"Vzz_1e21_V_per_m2": 3.5, "asymmetry": 0.0, "isotope": "105Pd", "quadrupole_coupling_size_MHz": 55.8, "highest_NQR_line_MHz": 16.8}, "Pd3": {"Vzz_1e21_V_per_m2": 13.4, "asymmetry": 0.24, "isotope": "105Pd", "quadrupole_coupling_size_MHz": 214, "highest_NQR_line_MHz": 63.6}, "Ga1": {"Vzz_1e21_V_per_m2": 0.3, "asymmetry": 0.0, "Vzz_axis": "along c", "isotope": "69Ga", "quadrupole_coupling_size_MHz": 1.24, "highest_NQR_line_MHz": 0.62}, "Ga2": {"Vzz_1e21_V_per_m2": -5.55, "asymmetry": 0.0, "Vzz_axis": "along c (towards a neighbouring Pd)", "isotope": "69Ga", "quadrupole_coupling_size_MHz": 23.0, "highest_NQR_line_MHz": 11.5}}}, "structure": {"cell": {"a": 4.152, "c": 11.237}, "sites": [["Ca", "2g", 0, 0.5, 0.2619], ["Sc", "1a", 0, 0, 0], ["Pd", "1c", 0.5, 0.5, 0.5], ["Pd", "1d", 0, 0, 0.5], ["Pd", "2g", 0, 0.5, 0.8507], ["Ga", "1b", 0.5, 0.5, 0], ["Ga", "2g", 0, 0.5, 0.6275]], "relaxed_in": "r²SCAN", "starting_structure": "a calculated one from the Alexandria database"}, "ground_state": {"method": "r²SCAN", "program": "our DFT code", "energy_above_hull_meV_per_atom": 41, "magnetic_order": "none"}, "notes_on_the_results": {"notes": ["At Ga1, a coarser mesh of k-points changes the gradient by 17%.", "By Löwdin's projections, Ga1's p orbital along the axis of Vzz holds 0.89 electrons, and the two across it 0.86 each on average; Ga2's p orbital along the axis of Vzz holds 0.87 electrons, and the two across it 0.76 each on average. These counts move charge from anions to cations, so they compare only between sites with like neighbours, and to about 0.03 electron. In our tests an imbalance of under 0.2 electron followed the gradient poorly.", "The gradient at Pd1, Pd2 and Pd3 is what is left of large parts that cancel. In our repeats of gradients over 0.3 × 10²¹ V/m² that passed our other checks, our DFT code's and VASP's sizes differed by over a quarter at 3 of 36 sites of Pd and 12 of 55 of Pt.", "At Ca, Sc, Pd1, Pd2 and Pd3, a coarser mesh of k-points may change the gradient by up to a quarter, or by 0.04 × 10²¹ V/m² where it is small."]}, "run_times": {"this_property": ["Our DFT code, r²SCAN single point with electric field gradients (10 atoms, 1,960 k-points): 25 s on 16 vCPUs (AMD EPYC).", "Our DFT code, r²SCAN single point with electric field gradients (10 atoms, 968 k-points): 52 s on 4 vCPUs (AMD EPYC).", "Our DFT code, r²SCAN single point (10 atoms, 432 k-points): 36 s on 4 vCPUs (AMD EPYC).", "Together these used 13 vCPU-minutes."]}}